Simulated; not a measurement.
{"material": "amorphous Ge₃₁Sb₁₁S₅₈", "family": "selector and phase-change alloys", "design": {"base": "S", "second": "Sb", "second_percent": 11, "third": "Ge", "third_percent": 31, "fourth": null, "fourth_percent": 0}, "nominal_atomic_percent": {"Ge": 31.0, "S": 58.0, "Sb": 11.0}, "method": "One cell of this glass, which learned potentials quenched from the melt and DFT then relaxed. One cell's values scatter about the glass's. The melts were cooled under a load, which was chosen to bring six trial glasses near their measured densities. So fast a quench leaves more disorder than a real glass has, and the composition may really crystallise or unmix. VASP then calculated the cells in r²SCAN+rVV10 at one k-point, without spin. A cell counts as relaxed if no force is over 0.15 eV/Å. A learned potential proposes how the ions follow a strain or a field, and directions in which it slides are pinned. That can leave one cell's modulus a fifth too high. The moduli are Voigt's averages, an upper bound. Neighbours are counted within 0.4 Å of the sum of their covalent radii but not across four-membered rings, and their means are over the atoms. The mean bond length averages each kind of bond's median. The formation energy is from the elements' crystals and molecules, whose runs had their own cutoff and k-meshes, with no correction. The electrons' responses are plain r²SCAN's. The spectrum is of independent electrons on a finer mesh, with the empty bands raised by HSE06's shift. Tauc's line is fitted where α is 100,000 to 400,000 per cm. The index is at 1550 nm, from that spectrum alone. The index leaves out the defects' absorption, below the Tauc gap or under 0.25 eV in r²SCAN. A nearly gapless cell's index can be a fifth from the others'.", "check_against_measurements": {"summary": "Against measurements on chalcogenide films and glasses, this method's mean error, and its root-mean-square error in a change, were: density 3% low and 4% (32 cases, and 1 with no value); Young's modulus 14% low and 20% (32 cases); index 7% high and 11% (18 cases); dielectric constant κ 4% high and 24% (8 cases, and 2 with no value); Tauc gap 22% low and 29% (27 cases). Over amorphous materials of all sorts, they were 1% high and 2% for 50 bond lengths, and 1% high and 13% for 53 coordination numbers. Between like materials the Tauc gap did no better than predicting no change. There were too few cases to judge dielectric constant κ. No formation energy or thermal conductivity was compared.", "properties": {"density": {"bar": "met", "least_change_taken_as_resolved": "10%"}, "Young's modulus": {"bar": "missed, with an error in a change of 20%, against a bar of 13% and 44% for predicting no change", "least_change_taken_as_resolved": "22%"}, "refractive index": {"bar": "missed, with an error in a change of 11%, against a bar of 3.5% and 22% for predicting no change", "least_change_taken_as_resolved": "13%"}, "mean bond length": {"bar": "missed, with an error in a change of 2.7% among films, against a bar of 2% and 22% for predicting no change", "least_change_taken_as_resolved": "4%"}, "mean coordination number": {"bar": "missed, with an error in a change of 13% (15% among films), against a bar of 10% and 69% for predicting no change", "least_change_taken_as_resolved": "17%"}}, "failed": {"Tauc gap, between like materials": "an error in a change of 29%, against a bar of 9% and 24% for predicting no change"}}, "atoms_in_the_cell": {"Ge": 32, "S": 60, "Sb": 12}, "density_g_per_cm3": 3.56, "youngs_modulus_gpa": 23.393, "mean_coordination": 2.75, "mean_bond_length_angstrom": 2.353, "formation_energy_ev_per_atom": -0.219, "bulk_modulus_gpa": 19.386, "shear_modulus_gpa": 9.005, "failures": [], "structure_from_the_learned_potential": {"cubic_cell_side_angstrom": 13.834, "positions_angstrom": {"Ge": [[10.545, 2.418, 10.54], [12.202, 8.927, 6.232], [8.658, 7.668, 7.593], [12.653, 0.423, 7.321], [3.092, 2.911, 11.832], [8.175, 4.41, 8.196], [5.834, 9.993, 1.457], [7.965, 3.157, 4.907], [11.813, 4.538, 6.389], [6.551, 0.826, 8.797], [13.134, 6.458, 3.331], [2.555, 8.792, 6.781], [4.51, 11.588, 9.916], [4.645, 13.622, 6.895], [0.823, 2.414, 5.666], [2.349, 8.768, 3.277], [1.535, 12.241, 8.334], [9.052, 10.83, 6.927], [11.22, 12.879, 5.176], [6.681, 2.908, 11.373], [1.288, 1.098, 0.873], [6.388, 5.656, 9.349], [0.991, 6.238, 11.858], [1.657, 5.478, 8.112], [13.529, 2.51, 11.77], [8.38, 0.654, 4.221], [10.303, 9.475, 11.762], [3.267, 3.881, 1.652], [6.243, 12.335, 4.04], [4.15, 6.113, 8.121], [10.352, 12.248, 10.085], [3.786, 4.462, 5.069]], "S": [[12.809, 10.51, 0.234], [10.223, 3.274, 12.713], [3.999, 8.371, 8.411], [0.369, 7.926, 10.59], [10.722, 8.027, 1.274], [10.494, 7.271, 11.626], [10.451, 3.117, 5.106], [10.471, 0.052, 7.022], [2.374, 0.185, 7.357], [1.879, 11.446, 2.367], [2.645, 0.017, 13.326], [1.592, 6.867, 0.078], [11.721, 5.127, 1.804], [10.694, 8.602, 8.07], [4.881, 11.426, 7.758], [13.161, 2.594, 7.545], [2.318, 11.685, 10.35], [7.83, 2.467, 7.189], [1.343, 3.271, 0.232], [7.782, 9.058, 6.11], [7.463, 7.648, 9.44], [0.991, 10.401, 7.17], [4.933, 2.587, 4.584], [5.09, 11.987, 0.699], [5.244, 9.94, 11.272], [3.754, 9.271, 4.947], [4.839, 4.956, 0.499], [10.679, 10.686, 5.113], [13.387, 13.325, 5.381], [13.054, 0.194, 0.789], [10.136, 4.361, 9.325], [8.674, 10.483, 10.487], [10.644, 13.002, 12.344], [13.342, 13.039, 9.038], [7.683, 12.778, 5.72], [4.214, 12.802, 4.665], [8.19, 6.118, 3.066], [11.313, 7.146, 4.795], [8.789, 5.743, 6.497], [13.392, 4.316, 4.528], [13.004, 4.934, 11.833], [4.009, 8.707, 1.483], [7.075, 13.756, 2.515], [6.728, 10.231, 3.452], [5.603, 13.253, 10.92], [5.171, 2.556, 9.767], [7.385, 9.13, 0.097], [1.245, 7.032, 6.337], [1.767, 1.099, 3.018], [6.466, 2.126, 13.442], [5.13, 5.908, 6.018], [2.479, 3.665, 6.757], [2.95, 5.322, 11.191], [8.329, 1.509, 10.598], [10.386, 13.738, 3.317], [6.818, 5.125, 11.521], [12.01, 10.484, 10.612], [1.432, 2.345, 10.376], [9.054, 3.008, 1.989], [2.64, 5.297, 3.323]], "Sb": [[12.947, 12.271, 12.253], [3.943, 6.847, 13.12], [9.393, 8.187, 3.43], [9.908, 10.219, 0.49], [12.159, 6.591, 9.909], [8.878, 1.535, 13.755], [13.302, 11.927, 2.198], [2.779, 11.379, 0.026], [11.596, 2.881, 2.931], [9.322, 5.431, 0.996], [4.186, 1.499, 2.524], [6.907, 11.456, 12.219]]}}, "structure_relaxed_by_dft": {"cubic_cell_side_angstrom": 13.86, "positions_angstrom": {"Ge": [[10.807, 2.022, 10.663], [12.273, 8.989, 6.132], [8.78, 7.611, 7.454], [12.762, 0.37, 7.195], [2.746, 2.952, 12.129], [8.421, 4.238, 8.386], [5.777, 10.057, 1.445], [8.038, 3.177, 5.111], [12.026, 4.407, 6.346], [5.842, 1.027, 9.529], [13.238, 6.324, 3.301], [2.788, 8.812, 6.774], [4.475, 11.748, 9.993], [4.816, 13.763, 6.761], [1.087, 2.405, 5.651], [2.545, 8.206, 3.48], [1.658, 12.238, 8.196], [9.086, 10.728, 6.881], [11.218, 12.897, 5.1], [6.483, 3.316, 11.784], [0.976, 0.943, 0.829], [6.616, 5.703, 9.408], [0.886, 6.5, 11.832], [1.853, 5.557, 8.183], [13.319, 1.903, 11.622], [8.289, 0.685, 4.276], [10.475, 9.498, 11.592], [2.674, 4.539, 1.45], [6.159, 12.359, 4.045], [4.376, 6.176, 8.201], [10.313, 12.312, 10.241], [3.981, 4.54, 5.131]], "S": [[13.015, 10.145, 0.168], [10.444, 2.874, 12.806], [4.187, 8.455, 8.461], [0.269, 8.052, 10.382], [10.731, 7.827, 1.146], [10.474, 7.309, 11.57], [10.558, 3.021, 5.107], [10.558, 13.85, 7.011], [2.576, 0.255, 7.542], [1.815, 11.442, 2.435], [2.181, 13.627, 13.223], [1.553, 7.401, 13.756], [11.816, 4.945, 1.842], [10.712, 8.663, 7.933], [5.292, 11.712, 7.974], [13.366, 2.494, 7.518], [2.271, 11.372, 10.145], [7.851, 2.387, 7.311], [0.205, 2.782, 13.692], [7.849, 8.929, 5.955], [7.643, 7.702, 9.338], [1.443, 10.657, 6.632], [4.84, 2.644, 4.294], [4.935, 12.029, 0.746], [5.21, 10.067, 11.286], [4.084, 8.928, 4.962], [4.696, 5.327, 0.619], [10.707, 10.704, 5.016], [13.394, 13.434, 5.168], [12.873, 13.657, 0.934], [10.41, 4.071, 9.458], [8.651, 10.536, 10.628], [10.643, 12.809, 12.613], [13.423, 12.906, 8.837], [7.662, 12.761, 5.701], [4.136, 12.57, 4.754], [8.318, 6.054, 3.047], [11.401, 7.167, 4.749], [9.092, 5.576, 6.664], [13.561, 4.205, 4.491], [13.03, 5.104, 11.758], [3.966, 8.764, 1.485], [6.856, 0.084, 2.621], [6.87, 10.348, 3.326], [5.08, 13.476, 11.259], [4.7, 2.987, 10.461], [7.272, 9.286, 13.833], [1.297, 7.153, 6.487], [1.739, 1.251, 2.844], [6.668, 2.887, 0.078], [5.482, 5.762, 6.198], [2.669, 3.716, 6.828], [2.784, 5.431, 11.268], [7.788, 1.808, 10.781], [10.251, 13.705, 3.293], [6.893, 5.493, 11.642], [11.942, 10.588, 10.353], [1.428, 2.047, 10.495], [9.189, 2.834, 2.024], [2.762, 5.61, 3.591]], "Sb": [[13.2, 13.007, 12.321], [3.927, 7.063, 13.014], [9.516, 8.162, 3.276], [10.531, 10.441, 0.216], [12.169, 6.533, 9.899], [8.738, 1.453, 13.784], [13.278, 11.403, 2.21], [2.666, 11.185, 0.136], [11.602, 2.647, 2.878], [9.507, 5.436, 0.981], [3.967, 2.191, 2.058], [6.918, 11.382, 12.403]]}}, "run_times": ["melt and quench on a learned NEP in LAMMPS, and an anneal on PET-MAD-S 1.6, 6 runs (96 to 104 atoms): 959 to 1,275 s each on 4 vCPUs (AMD EPYC).", "r²SCAN+rVV10 relaxation in VASP, 6 runs (96 to 104 atoms): 670 to 1,563 s each on 16 vCPUs (AMD EPYC, Intel Xeon).", "r²SCAN response to a field in VASP, 4 runs (96 to 104 atoms): 1,058 to 2,981 s each on 16 vCPUs (AMD EPYC, Intel Xeon).", "r²SCAN+rVV10 force constants in VASP, 3 runs (96 to 104 atoms): 518 to 879 s each on 16 vCPUs (AMD EPYC, Intel Xeon).", "r²SCAN+rVV10 elastic constants in VASP, 6 runs (96 to 104 atoms): 636 to 1,156 s each on 16 vCPUs (AMD EPYC, Intel Xeon).", "HSE06 levels in VASP, 4 runs (96 to 104 atoms): 107 to 176 s each on 16 vCPUs (AMD EPYC, Intel Xeon).", "r²SCAN optical spectrum in VASP, 4 runs (96 to 104 atoms): 439 to 710 s each on 16 vCPUs (AMD EPYC, Intel Xeon).", "r²SCAN+rVV10 force constants in VASP, with no result: 514 s on 16 vCPUs (AMD EPYC)."]}